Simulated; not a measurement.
{"step": "TiBr* + H* → Ti* + HBr*", "face": "C54-TiSi₂(131)", "about": "Part of a network of reactions for the thermal atomic layer deposition of TiSi2 on itself. The slab was cut from the crystal at rev-vdW-DF2's lattice (a = 4.805, b = 8.267, c = 8.541 Å), and is 7.5 Å thick, with its lowest 50% of atoms held and Si and Ti outermost. In rev-vdW-DF2 its surface energy is 10% above that of the lowest face that was tried, (111), at chemical potentials midway between those of the film's equilibria with its two neighbouring solids. In rev-vdW-DF2's tests of this slab with Cl, CO and an adatom, a finer k-mesh than the energies' moved an energy of adsorption by up to 0.01 eV (0.8%), a wider cell (where the site was the same) by 0.008 eV (0.5%), and more held layers by 0.01 eV (0.7%), where the percentages are of those energies' mean size. By rev-vdW-DF2's static energies this ending would take up more Si even at the film's Si-poor limit, so a lone fragment here binds to a face that would probably be partly covered. The film is taken to be this form of the crystal, though it may grow in another, or be amorphous.", "method": "Plane-wave PAW DFT in our DFT code. rev-vdW-DF2 made the structures and vibrations, from starts that learned potentials proposed, and r²SCAN+rVV10, optB88-vdW and RPBE are single points on those structures. optB88-vdW is close kin to rev-vdW-DF2, so their agreement shows little, and RPBE has no dispersion, so it binds large fragments too weakly. A star marks what is adsorbed. Each fragment is alone in its cell on a clean face, where a film that grows is crowded and rough. Energies are electronic, with no zero-point energy unless they say so. The slab is Ti24Si48, with its lowest 36 atoms held, in a cell of 1.11 nm² by 22.5 Å, with a dipole correction. Its k-mesh is 2×2 shifted for structures and 3×3 shifted for energies, which are extrapolated from a Gaussian smearing of 0.2 eV. Each energy had a search for lower electronic states. rev-vdW-DF2's also tested for a magnet, and the other methods have spin only where it found one. Wavenumbers are with the slab held still, so by the reduced mass the stretch of a bond to one of its atoms is too low, by up to about half where that atom is much the lighter. Reactants and products are each at their lowest found, and apart, from runs that aren't among those timed here. Atoms count as bonded within 1.22 times the sum of their covalent radii plus 0.1 Å, and hollows of different stacking aren't told apart.", "search": "The learned potential PET-MAD began 36 scans and 80 guesses with the bonds half made, and refined the lowest. DFT tried 1 of the lowest paths, and a lower one may exist. Moves between sites and conformers are taken to be faster than the step. One calculator jumped between all these structures, which is the likely cause of any warning on its trajectory's energy.", "known_errors": ["Against 15 barriers of small molecules on Ru, Rh, Ir and NiAl, derived from measurements (three are those of functionals that match molecular beams, one of them RPBE), the mean absolute error was 0.41 eV (46% of the mean size) in rev-vdW-DF2, 0.50 (55%) in r²SCAN+rVV10, 0.35 (39%) in optB88-vdW and 0.16 (18%) in RPBE. On average rev-vdW-DF2 put the 7 from the gas 0.56 eV (77%) too low, the 5 splittings on the surface 0.29 eV (31%) too low and the 3 recombinations 0.28 eV (22%) too high. In rev-vdW-DF2, 29 differences between them of over 0.2 eV (0.87 on average) were 58% off, and 86% had the right sign. So rev-vdW-DF2 missed our pass mark (0.2 eV and 25%, with differences under 50% off and 85% right in sign). RPBE met it. Trends between faces are barely tested. No measured case had a halogen, a precursor or a large ligand, or was on Mo or a silicide.", "In all 26 whole reactions that were checked against tabulated enthalpies (of metal halides, carbonyls and RuO₄), all four methods put the way from the gaseous precursor to the film too far uphill, by a mean 1.6 to 1.9 eV a molecule (47% to 57% of the mean size). Their spread doesn't show this error, and how it's shared among the steps is unknown.", "A random 162 steps were searched again on PET-MAD alone, about three times as hard and from another seed. In rev-vdW-DF2 its top was over 0.1 eV lower (about 14% of a typical barrier) in 24, and that much higher in 11. Only 10 of the lower ones were converged saddles that lead to the products, and those were at most 0.5 eV lower.", "As a test of the program alone, VASP made r²SCAN+rVV10 single points on the same structures for 1099 steps of smaller fragments without spin. Its barriers differed from our DFT code's by a mean 0.004 eV (0.6% of their mean size), and by at most 0.03."], "outcome": "On the lowest proposed path DFT found no saddle, and its products relaxed straight back to the reactants. The path may rise further, so the barrier is a lower bound for it. The top is no stationary point: DFT relaxed it with its reacting coordinates held where PET-MAD's path was highest, and with springs on any other bond within the adsorbate that was about to part.", "top_above_the_reactants_eV": {"r²SCAN+rVV10": 2.08, "optB88-vdW": 2.06, "RPBE": 1.97}, "reaction_energy_eV": {"rev-vdW-DF2": 2.28, "r²SCAN+rVV10": 2.39, "optB88-vdW": 2.31, "RPBE": 2.2, "range": "0.19 eV, 8% of their mean size (0.11 eV without RPBE)", "signs": "agree"}, "rates": {"about": "By transition-state theory, at kT/h over the highest in free energy of the top and the two sides, with no tunnelling, diffusion or count of equivalent paths. Where two fragments meet, a constant is per site, and is to be multiplied by both coverages. The adsorbate's atoms vibrate harmonically on a rigid slab, with imaginary modes and those under 50 cm⁻¹ raised to that, which understates the entropy of what is loosely bound.", "°C": [200, 300, 400], "forward": {"rev-vdW-DF2_zero_point_change_to_the_top_eV": -0.06, "rev-vdW-DF2_prefactor_over_the_top_at_300_°C_per_s": "6.8e+12", "log10_rate_constant_per_s": {"rev-vdW-DF2": [-10.7, -6.3, -3.2], "r²SCAN+rVV10": [-11.8, -7.2, -4.0], "optB88-vdW": [-11.0, -6.5, -3.4], "RPBE": [-9.8, -5.6, -2.6], "range": [2.0, 1.6, 1.4], "range_without_RPBE": [1.1, 0.9, 0.8]}}, "backward": "In every method its free energy only falls, so it's at the theory's ceiling of kT/h, about 1e13 per s."}, "in_rev-vdW-DF2": {"apart": {"TiBr*": "Ti to 4 Si and 2 Ti; Br to 1 Ti", "H*": "H to 2 Ti", "Ti*": "Ti to 4 Si and 1 Ti", "HBr*": "Br to 1 Ti"}, "along_the_path": {"before": {"eV_against_the_top_on_the_structures_mesh": -1.68, "parting_Ti1–Br2_Å": 2.59, "forming_Br2–H3_Å": 2.94, "bonded": "Ti to 4 Si and 1 Ti; Br to 1 Ti; H to 1 Si and 1 Ti"}, "top": {"eV_against_the_top_on_the_structures_mesh": 0.0, "parting_Ti1–Br2_Å": 4.49, "forming_Br2–H3_Å": 1.55, "bonded": "Ti to 4 Si and 2 Ti; Br to 1 Ti"}}, "at_the_top": {"bonds_to_the_slab_Å": {"Ti1–Si(s)": [2.38, 2.4, 2.47, 3.15], "Ti1–Ti(s)": [2.78, 3.36], "Br2–Ti(s)": [2.67]}, "own_bonds_Å": {"Br2–H3": 1.55}, "bader_charge_e": 0.59, "bader_charges_e": {"Ti1": 0.93, "Br2": -0.36, "H3": 0.03}, "work_function_eV": {"clean": 4.38, "with_it": 4.1}, "d_band_centre_of_the_bonded_atoms_when_clean_eV": 1.16, "largest_move_of_a_slab_atom_Å": 0.39, "wavenumbers_cm-1": "86i 27i 72 170 226 236 248 339 1270", "structure_Å": "Ti1 0.00 0.00 1.09; Br2 0.37 -4.20 2.63; H3 -0.58 -3.48 1.65; Ti(s) 0.38 0.66 -2.18; Ti(s) -2.17 -0.12 -0.64; Si(s) 0.35 -1.45 -0.78; Si(s) -1.67 -2.52 0.22; Si(s) 2.18 0.60 0.10; Si(s) -0.85 1.97 0.06; Ti(s) 0.91 -3.75 0.06"}}, "notes": ["In rev-vdW-DF2, r²SCAN+rVV10, optB88-vdW, RPBE the top lies below the reactants or the products, so the barrier is only the rise to the higher of those."], "run_times": ["a search for a fragment's poses with the learned potential PET-MAD (74 atoms): 155 s on 16 vCPUs (AMD EPYC).", "a search for a step's saddles with the learned potential PET-MAD (75 atoms): 1,951 s on 16 vCPUs (Intel Xeon).", "rev-vdW-DF2 search for a saddle and its ends in our DFT code, with the learned potential PET-MAD choosing the steps (75 atoms): 458 s on 16 vCPUs (AMD EPYC).", "rev-vdW-DF2 relaxation of a slab in our DFT code (72 atoms): 31 s on 16 vCPUs (AMD EPYC).", "rev-vdW-DF2 single point on a slab in our DFT code, with a search for lower electronic states, 3 runs (72 to 75 atoms): 17 to 191 s each on 16 vCPUs (AMD EPYC, Intel Xeon).", "r²SCAN+rVV10 single point on a slab in our DFT code, with a search for lower electronic states, 2 runs (72 to 75 atoms): 97 to 102 s each on 16 vCPUs (AMD EPYC, Intel Xeon).", "optB88-vdW single point on a slab in our DFT code, with a search for lower electronic states, 2 runs (72 to 75 atoms): 23 to 41 s each on 16 vCPUs (AMD EPYC).", "RPBE single point on a slab in our DFT code, with a search for lower electronic states, 2 runs (72 to 75 atoms): 23 to 38 s each on 16 vCPUs (Intel Xeon).", "rev-vdW-DF2 force constants of an adsorbate by finite differences in our DFT code (75 atoms): 558 s on 16 vCPUs (Intel Xeon)."]}